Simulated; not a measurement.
{"formula": "VAu6Zn", "space_group": "P4/mmm", "property": "plasma frequency and Fermi velocity", "method": {"name": "r²SCAN", "program": "The DFT code and BoltzTraP2 26.3.1", "known_error": "In our tests on 28 metals, its plasma frequencies missed the measured ones by 13% in the median and were mostly too high, most of all in the magnets Fe and FeSn, at 1.7 and 2.6 times the measured."}, "notes": ["BoltzTraP2 interpolated the bands from 3434 irreducible k-points. The sums over the Fermi surface are at 300 K, without spin–orbit coupling. The plasma frequency is Drude's, unscreened. All electrons are taken to have one mean free path λ, which isn't calculated. Correlations that make electrons heavier are left out.", "These are the figures of the magnetic order that is given, and can change much with that order.", "The remaining notes are on the crystal's structure and ground state.", "r²SCAN can give a metal moments that are too large, or that the real one lacks, and can choose the wrong order."], "structure": {"cell": {"a": 4.096, "c": 8.061}, "sites": [["V", "1a", 0, 0, 0], ["Au", "1c", 0.5, 0.5, 0], ["Au", "1d", 0.5, 0.5, 0.5], ["Au", "4i", 0, 0.5, 0.251], ["Zn", "1b", 0, 0, 0.5]], "relaxed_in": "r²SCAN", "starting_structure": "a calculated one from the Alexandria database"}, "values": {"plasma_frequency_eV": 2.82, "rms_fermi_velocity_1e5_m_per_s": 3.9, "resistivity_times_mean_free_path_1e-16_ohm_m2": 27.0, "lowest_plasma_frequency_eV": 2.79, "highest_plasma_frequency_eV": 2.83, "resistivity_times_mean_free_path_along_best_axis_1e-16_ohm_m2": 26.2, "resistivity_times_mean_free_path_along_worst_axis_1e-16_ohm_m2": 28.7}, "ground_state": {"method": "r²SCAN", "program": "dft", "energy_above_hull_meV_per_atom": 75, "magnetic_order": "antiferromagnetic"}, "notes_on_the_results": {"notes": ["The plasma frequency is 2.83 eV in the ab plane and 2.79 along c, with a root mean square of 2.82. On their own k-mesh, these sums have 0.34 states per eV and atom at the Fermi level.", "The resistivity times λ is 26.2 × 10⁻¹⁶ Ω m² in the ab plane and 28.7 along c, with a harmonic mean of 27.0."]}, "run_times": {"this_property": ["r²SCAN single point with band energies, 22 runs (16 atoms, 392 k-points, spin-polarised): from 27 s (bands at 34 k-points) to 2.1 min (bands at 382 k-points) on 16 vCPUs, summing to 31 min.", "BoltzTraP2, band interpolation and Boltzmann transport, 5 runs (16 atoms): from 6 s (16 bands, 34 irreducible k-points) to 20 s (18 bands, 1,237 irreducible k-points) on 4 vCPUs (Intel Xeon), summing to 52 s.", "BoltzTraP2, band interpolation and Boltzmann transport (16 atoms, 18 bands, 3,434 irreducible k-points): 68 s on 32 vCPUs (Intel Xeon).", "Together these used 8.9 vCPU-hours."]}}